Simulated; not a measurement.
{"formula": "BaCaGe", "space_group": "P4/nmm", "property": "dielectric response", "method": {"name": "r²SCAN perturbation theory, at 0 K", "program": "dft", "known_error": "In our tests against measurements, in r²SCAN, electronic permittivities were typically 5% off (81 crystals)."}, "caution": "Some of these results are doubtful; see the notes after them.", "values": {"static_permittivity": null, "electronic_permittivity": null, "ionic_permittivity": null, "refractive_index": null, "principal_refractive_indices": null, "birefringence": null, "reflectance_below_the_gap": null, "electronic_polarisability_Å3_per_formula_unit": null, "static_permittivity_tensor": null, "electronic_permittivity_tensor": null, "born_charges_e": null, "infrared_active_frequencies_cm-1": null, "permittivity_that_each_adds": null, "other_optical_frequencies_cm-1": null, "highest_polar_longitudinal_frequency_cm-1": null}, "structure": {"origin_choice": 2, "cell": {"a": 5.08, "c": 7.917}, "sites": [["Ba", "2c", 0.25, 0.25, 0.3637], ["Ca", "2a", 0.75, 0.25, 0], ["Ge", "2c", 0.25, 0.25, 0.7824]], "relaxed_in": "r²SCAN", "starting_structure": "a calculated one from the Alexandria database"}, "ground_state": {"method": "r²SCAN", "program": "dft", "energy_above_hull_meV_per_atom": 0, "magnetic_order": "none"}, "notes_on_the_results": {"notes": ["The numbers that follow are only as calculated, and are too unsure to count as results. In r²SCAN the least direct gap is only 0.24 eV, under our limit of 0.3 eV, below which the response to a field may not be converged.", "Electronic permittivity ε∞, with the ions held: 16.01 in the plane of a and b and 14.12 along c, with a mean of 15.38. Well below the gap and above the vibrations, the mean gives a refractive index of 3.921, and the birefringence is 0.243, with the lower index for a field along c. The least direct gap is only 0.24 eV in r²SCAN, whose gaps are usually too narrow, so the electronic permittivity and the figures that grow with it may be too large. In our tests r²SCAN's ε∞ was 7% above measurement in GaAs, but 29% in Cu₂O, whose band edge has d states.", "Born charges in e, as means over directions: Ba +2.62, Ca +1.45, Ge −4.07.", "Static permittivity, with the ions free and the cell held: 55.5 in the plane of a and b and 22.5 along c, with a mean of 44.5. Of the 29.1 that the ions add to the mean permittivity, 24.1 comes from the vibration at 44 cm⁻¹ (kinetic energy 45% Ba, 41% Ge and 14% Ca) and 2.37 from that at 122 cm⁻¹ (60% Ge and 39% Ba). The polar vibrations' mean frequency, weighted by what each adds and taken over inverse squares, is 48 cm⁻¹.", "Optical vibrations at Γ, without the longitudinal shift, in cm⁻¹: 44* (×2), 65 (×2), 88, 102 (×2), 122*, 140, 141, 167* (×2), 189*, 212 (×2). Those marked * are infrared-active. The lowest optical vibration's kinetic energy is 45% Ba, 41% Ge and 14% Ca, and the highest one's 95% Ca. With the field that a long polar wave brings, the polar vibrations reach 201 cm⁻¹ at most, so the highest frequency is still the 212 of one that isn't polar.", "The remaining notes are on the crystal's structure and ground state.", "In r²SCAN, a gap as narrow as this crystal's is often half the real one, or less."]}, "run_times": {"this_property": ["r²SCAN DFPT Γ-point phonons, permittivity and Born charges with their ground state (6 atoms, 192 k-points, 1,280-point k-mesh for the density and further k-points of its own for the field's response): 2.5 min on 16 vCPUs (AMD EPYC).", "r²SCAN DFPT Γ-point phonons with their ground state (6 atoms, 720 k-points): 69 s on 16 vCPUs (Intel Xeon).", "Together these used 58 vCPU-minutes."]}}